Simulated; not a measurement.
{"formula": "ZnIn2Te4", "space_group": "I-4", "property": "the gap in a hybrid made for molecules, with unscreened exchange at long range", "method": {"name": "a long-range corrected hybrid, starting from the crystal as relaxed in r²SCAN+rVV10", "program": "dft", "settings": {"hybrid": "LC-wPBE"}, "run_in": "LC-ωPBE", "as_run": ["The DFT code calculated the crystal as relaxed in r²SCAN+rVV10, with no atom moved, in LC-ωPBE, which has no exact exchange at short range and 100% at long range, on PBE."], "in_general": "CAM-B3LYP (Yanai et al., 2004) and LC-ωPBE (Vydrov and Scuseria, 2006) lack a crystal's screening. Spin–orbit coupling and zero-point motion are left out. Allowing for those, in our tests CAM-B3LYP's gaps were 1 to 3 eV too wide in semiconductors and main-group oxides, and LC-ωPBE's 4 to 5, reaching 5 and 7 with partly filled d shells. CAM-B3LYP was within about 1 eV in alkali halides and alkaline-earth fluorides. The DFT code gives the levels and the moments. Our own scripts find the band edges, taking levels between the k-mesh's points from a like hybrid of shorter range.", "caveats": ["Spin–orbit coupling, which is left out, may narrow this gap. In our tests on 257 tellurides, pooled over methods from PBE and r²SCAN to hybrids and G₀W₀, it took 0.2 eV off the gap in the median, and up to 0.6."]}, "notes": ["The DFT code calculated the crystal as relaxed in r²SCAN+rVV10, with no atom moved, in LC-ωPBE, which has no exact exchange at short range and 100% at long range, on PBE."], "structure": {"cell": {"a": 6.157, "c": 12.335}, "sites": [["Zn", "2a", 0, 0, 0], ["In", "2b", 0, 0, 0.5], ["In", "2c", 0, 0.5, 0.25], ["Te", "8g", 0.2134, 0.2648, 0.8676]], "relaxed_in": "r²SCAN+rVV10", "starting_structure": "a calculated one from the Materials Project"}, "values": {"band_gap_by_LC-ωPBE_in_eV": 5.98}, "notes_on_the_results": {"notes": ["Band gap (LC-ωPBE): 5.98 eV, direct, at Γ. Spin–orbit coupling, which is left out, may narrow this gap. In our tests on 257 tellurides, pooled over methods from PBE and r²SCAN to hybrids and G₀W₀, it took 0.2 eV off the gap in the median, and up to 0.6. r²SCAN+rVV10's own gap is 1.37 eV, and direct."]}, "run_times": {"this_calculation": ["LC-ωPBE single point (7 atoms, 75 k-points): 64 s on 16 vCPUs (AMD EPYC).", "The DFT code, double-range-separated hybrid single point with band energies (7 atoms, 75 k-points, bands at 3 k-points): 2.0 min on 16 vCPUs (AMD EPYC).", "Together these used 50 vCPU-minutes."]}}